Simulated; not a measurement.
{"material": "amorphous SiO₂/largely crystalline HfO₂ with an oxide layer of Po, at 10.9×10¹⁴ cations/cm²", "family": "thinner and thicker dipole layers between amorphous silica and largely crystalline hafnia", "design": {"dopant": "Po", "codopant": null, "share": 50, "cations": 12}, "added_cations_1e14_per_cm2": {"Po": 10.88}, "method": "Learned potentials made this structure. NEP89 quenched the two films, and PET-MAD relaxed them, and then, with every mass set to 25 u, melted the middle of the stack at 5000 K, held it at 3200 K for 4.5 ps, cooled it to 1400 K in 9 ps and then to 100 K, and relaxed it. r²SCAN at 500 eV (PAW, Γ point, dipole correction) then relaxed it for up to 12 steps, towards 0.12 eV/Å. Atoms tagged 0 stayed where the potentials put them, and those tagged 2 moved as one body. The undoped stacks' and crystalline oxides' values were calculated beforehand in the DFT code, with the same PAW files. A threshold shift is the vacuum step of a blank, which is the same stack with a layer of HfO₂, less this stack's. The blank's layer has as many cations as this one. What HSE06 adds to the blank is taken from a blank with eight. No cell was tested for whether bonds still join the silica to the hafnia.", "check_against_measurements": "At this dose the method failed its check. With La, Al and Y, mean shifts from the blank were 0.37 V off, where predicting no shift gives 0.29, though the three came out in the measured order. From the stack with no layer, which wasn't the check's zero, they were 0.20 V off. The measured values were interpolated or scaled from other doses, and the other elements and quantities are unchecked at this one. No measured shift was compared for Po.", "limits": "There is no silicon channel, gate metal or fixed charge, and the layer was put at the interface by hand. The potentials have no explicit long-range electrostatics. PET-MAD's energies favour large dipoles more than r²SCAN's do, so it probably exaggerates differences between layers. The slab's free faces can set its gap. The melt's height is fixed by an assumed volume for each oxide, which the added thickness mostly repeats.", "note": "This is one small glass. Its step scatters from glass to glass by 0.6 to 1.2 V, depending on the layer, so only the mean of many is a prediction. A state's shares are as the DFT code divides it among the atoms, and another division would give other shares.", "zero_of_the_shifts": "The blank only adds HfO₂ to HfO₂, which should shift nothing, yet its vacuum step lies 0.41 ± 0.05 V from that of the stack with no layer, for an unknown cause. So the zero of these shifts is unsure by about that much, and those from the blank were mostly more negative than the measured ones.", "threshold_shift_of_all_cells_V": {"mean": -0.994, "standard_error": 0.062, "cells": 125, "mean_from_the_stack_with_no_layer": -0.578}, "r2SCAN": {"vacuum_step_hafnia_less_silica_eV": -0.253, "slab_gap_eV": 2.681, "highest_filled_state_shares": {"O": 0.95, "Si": 0.0, "Hf": 0.05, "Po": 0.0}, "lowest_empty_state_shares": {"O": 0.45, "Si": 0.01, "Hf": 0.02, "Po": 0.52}, "threshold_shift_V": -1.272, "largest_force_left_eV_per_angstrom": 1.069, "dopants": {"Po": {"effective_coordination_number": 3.99, "oxygen_bond_angstrom": 2.113, "share_of_its_oxygens_on_Si": 0.44, "share_of_its_oxygens_on_Hf": 0.28}}, "Si_O_Si_bridges": 41, "oxygens_on_one_Si": 15, "O_O_bonds": 0}, "structure_from_the_learned_potentials": {"cell_angstrom": [10.5, 10.5, 31.0], "elements": "O O Si Si O O O O O Si O O O Si Si Si O O Si O Si O O Si O Si O Si O O O O O O O Si Si O Si O Si Si Si O O O Si Si O Si O O O O Si O O Si O O O O O O Si O O O O O Si O Hf O O O O Hf Hf Hf O O O O O Hf O Hf O Hf O O O O Hf Hf O O Hf O O O Hf Hf Hf O O O O Hf O O Hf O O Hf Hf O O O O O O O O Hf O Hf O O O O Hf O O O Hf Hf O Hf O O Hf O Po O Po Po O O O O O Po O O O O Po Po Po O Po Po O O Po Po O O Po O O O O O O O O O", "tags": "010111000101001111101011001110110110000000100001010000011011101101010011221212221111212121112222121211121222112221121122122111121112122122211212111111111111111111111111111111111111", "positions_angstrom": [[4.548, 9.423, 6.267], [9.892, 3.43, 9.349], [1.286, 8.733, 8.876], [0.793, 2.649, 9.686], [8.996, 8.834, 19.827], [3.518, 0.485, 10.367], [8.358, 1.677, 8.437], [8.595, 7.397, 7.73], [8.01, 4.345, 7.542], [4.53, 6.51, 10.233], [7.079, 8.586, 5.777], [0.217, 2.45, 13.409], [4.397, 6.359, 8.654], [4.321, 5.8, 7.157], [7.635, 5.827, 11.059], [2.065, 0.24, 11.094], [8.979, 8.662, 10.283], [0.23, 0.017, 14.411], [5.757, 6.762, 14.397], [0.946, 1.65, 8.419], [9.355, 7.393, 9.204], [2.76, 8.645, 8.188], [5.918, 1.282, 9.666], [2.981, 3.992, 11.087], [8.089, 6.135, 5.551], [7.242, 4.876, 6.198], [7.832, 6.762, 12.347], [4.346, 1.712, 9.743], [7.493, 4.262, 11.332], [6.336, 0.711, 5.295], [2.277, 10.356, 12.632], [3.616, 5.474, 11.034], [6.229, 2.314, 7.334], [9.615, 2.223, 16.762], [9.655, 5.338, 16.436], [0.662, 1.818, 6.808], [0.393, 9.435, 6.201], [3.767, 2.085, 8.269], [6.037, 2.273, 5.737], [2.039, 2.406, 6.232], [8.977, 3.139, 8.006], [6.831, 1.205, 8.335], [9.992, 1.022, 13.352], [0.237, 0.528, 5.902], [6.647, 10.227, 7.714], [4.456, 2.57, 5.596], [3.451, 2.866, 6.851], [9.376, 9.13, 11.825], [1.895, 8.942, 5.759], [1.315, 3.626, 13.771], [9.952, 2.892, 6.723], [6.951, 3.549, 5.225], [3.434, 4.455, 7.134], [9.718, 8.455, 5.608], [8.378, 7.651, 6.143], [4.221, 2.979, 10.752], [1.856, 3.864, 9.923], [3.227, 8.516, 6.614], [3.868, 10.471, 21.807], [2.425, 3.668, 12.563], [5.47, 2.715, 14.871], [3.613, 6.975, 6.287], [6.072, 0.207, 12.439], [6.154, 6.396, 10.501], [6.135, 9.835, 6.217], [8.754, 6.086, 9.917], [0.512, 7.299, 9.052], [10.435, 8.143, 12.486], [0.296, 9.447, 7.814], [5.799, 5.492, 6.591], [7.251, 0.057, 13.587], [1.363, 9.529, 10.256], [1.394, 0.048, 24.245], [5.229, 8.803, 23.766], [9.096, 7.073, 21.698], [0.026, 0.052, 25.718], [1.109, 7.001, 22.107], [9.231, 1.798, 25.345], [1.393, 7.048, 24.244], [9.231, 8.797, 25.348], [7.713, 0.006, 18.262], [9.117, 0.002, 21.825], [7.185, 6.829, 15.217], [1.135, 3.556, 22.063], [5.274, 7.051, 25.724], [7.613, 7.028, 20.277], [8.086, 0.048, 25.774], [4.96, 5.303, 21.612], [2.506, 1.798, 23.962], [10.22, 5.29, 21.621], [3.559, 5.248, 20.099], [0.116, 10.275, 17.973], [0.027, 7.051, 25.719], [8.086, 3.549, 25.772], [3.978, 8.797, 25.349], [6.643, 7.049, 24.25], [6.38, 5.27, 20.142], [10.479, 5.304, 23.761], [2.376, 0.119, 20.418], [7.754, 1.799, 23.962], [6.514, 8.836, 20.248], [5.364, 8.064, 13.456], [7.603, 3.514, 20.46], [1.394, 3.549, 24.244], [5.062, 8.774, 21.63], [8.085, 7.048, 25.775], [5.274, 0.05, 25.723], [7.755, 5.3, 23.961], [3.851, 3.56, 21.909], [4.955, 1.802, 21.637], [7.757, 8.798, 23.962], [5.275, 3.55, 25.724], [3.978, 5.298, 25.35], [2.122, 3.274, 15.154], [1.092, 1.787, 20.15], [3.979, 1.797, 25.351], [7.647, 0.116, 20.431], [6.369, 7.026, 22.081], [10.479, 8.803, 23.762], [5.228, 5.303, 23.767], [3.84, 7.097, 21.802], [0.026, 3.55, 25.717], [2.833, 3.549, 25.772], [7.771, 7.003, 18.204], [8.893, 5.166, 19.986], [10.232, 1.81, 21.632], [6.356, 3.548, 22.11], [6.643, 0.048, 24.251], [6.382, 0.071, 22.125], [9.08, 3.562, 21.93], [8.858, 1.857, 20.103], [2.834, 0.048, 25.773], [2.358, 6.956, 20.375], [10.479, 1.803, 23.759], [2.507, 8.799, 23.958], [1.119, 0.08, 22.116], [9.23, 5.298, 25.346], [6.642, 3.549, 24.25], [5.227, 1.804, 23.766], [2.409, 3.536, 20.374], [10.339, 7.766, 15.264], [2.833, 7.048, 25.772], [10.286, 8.788, 21.597], [2.506, 5.299, 23.96], [6.601, 3.667, 13.202], [1.931, 3.526, 18.132], [1.597, 0.712, 16.814], [9.281, 6.033, 14.469], [1.26, 8.78, 20.266], [1.06, 5.316, 20.12], [2.649, 10.433, 18.354], [2.073, 9.398, 15.965], [3.759, 8.77, 19.856], [6.074, 8.617, 11.634], [8.57, 10.236, 15.91], [1.198, 1.632, 10.892], [3.573, 1.84, 20.133], [4.517, 4.37, 17.278], [4.421, 1.072, 14.452], [2.678, 4.792, 16.759], [9.137, 8.977, 17.566], [3.823, 0.927, 16.315], [3.769, 8.513, 17.774], [1.265, 8.739, 14.069], [6.357, 1.784, 20.178], [6.27, 0.057, 14.915], [9.702, 3.989, 17.944], [7.705, 1.414, 16.702], [0.602, 5.068, 13.852], [4.764, 6.767, 15.706], [6.253, 5.871, 17.232], [2.402, 7.089, 18.177], [8.05, 9.26, 12.914], [4.228, 8.007, 10.807], [8.05, 4.13, 14.453], [5.527, 5.403, 13.511], [9.854, 0.197, 11.931], [5.197, 7.095, 18.405], [8.363, 1.262, 13.71], [7.71, 3.524, 18.18]]}, "structure_after_r2SCAN": {"cell_angstrom": [10.5, 10.5, 31.0], "elements": "O O Si Si O O O O O Si O O O Si Si Si O O Si O Si O O Si O Si O Si O O O O O O O Si Si O Si O Si Si Si O O O Si Si O Si O O O O Si O O Si O O O O O O Si O O O O O Si O Hf O O O O Hf Hf Hf O O O O O Hf O Hf O Hf O O O O Hf Hf O O Hf O O O Hf Hf Hf O O O O Hf O O Hf O O Hf Hf O O O O O O O O Hf O Hf O O O O Hf O O O Hf Hf O Hf O O Hf O Po O Po Po O O O O O Po O O O O Po Po Po O Po Po O O Po Po O O Po O O O O O O O O O", "tags": "010111000101001111101011001110110110000000100001010000011011101101010011221212221111212121112222121211121222112221121122122111121112122122211212111111111111111111111111111111111111", "positions_angstrom": [[4.548, 9.423, 6.267], [9.88, 3.419, 9.355], [1.286, 8.733, 8.876], [0.773, 2.63, 9.685], [8.944, 8.506, 19.503], [3.502, 0.511, 10.396], [8.358, 1.677, 8.437], [8.595, 7.397, 7.73], [8.01, 4.345, 7.542], [4.664, 6.32, 10.23], [7.079, 8.586, 5.777], [0.232, 2.314, 13.398], [4.397, 6.359, 8.654], [4.321, 5.8, 7.157], [7.673, 5.707, 11.008], [2.041, 0.23, 11.089], [8.956, 8.642, 10.26], [0.203, -0.15, 14.372], [5.926, 6.522, 14.398], [0.946, 1.65, 8.419], [9.358, 7.376, 9.2], [2.76, 8.645, 8.188], [5.925, 1.28, 9.674], [2.989, 3.963, 11.043], [8.089, 6.135, 5.551], [7.242, 4.876, 6.198], [7.668, 6.894, 12.117], [4.351, 1.706, 9.736], [8.033, 4.289, 11.688], [6.336, 0.711, 5.295], [2.221, 10.282, 12.618], [3.554, 5.454, 11.022], [6.229, 2.314, 7.334], [9.616, 1.924, 16.62], [9.761, 5.205, 16.456], [0.662, 1.818, 6.808], [0.393, 9.435, 6.201], [3.767, 2.085, 8.269], [6.037, 2.273, 5.737], [2.039, 2.406, 6.232], [8.977, 3.139, 8.006], [6.831, 1.205, 8.335], [9.962, 0.904, 13.352], [0.237, 0.528, 5.902], [6.647, 10.227, 7.714], [4.456, 2.57, 5.596], [3.451, 2.866, 6.851], [9.368, 9.051, 11.818], [1.895, 8.942, 5.759], [1.397, 3.414, 13.737], [9.952, 2.892, 6.723], [6.951, 3.549, 5.225], [3.434, 4.455, 7.134], [9.718, 8.455, 5.608], [8.378, 7.651, 6.143], [4.26, 2.99, 10.724], [1.861, 3.817, 9.89], [3.227, 8.516, 6.614], [3.814, 10.11, 21.554], [2.424, 3.564, 12.492], [5.387, 2.816, 14.789], [3.613, 6.975, 6.287], [6.183, 0.002, 12.712], [6.171, 5.714, 10.336], [6.135, 9.835, 6.217], [8.798, 6.044, 9.89], [0.512, 7.299, 9.052], [10.453, 8.018, 12.354], [0.296, 9.447, 7.814], [5.799, 5.492, 6.591], [7.346, -0.156, 13.945], [1.366, 9.516, 10.253], [1.33, -0.316, 23.95], [5.165, 8.438, 23.471], [9.055, 6.719, 21.4], [-0.038, -0.312, 25.423], [1.056, 6.627, 21.806], [9.167, 1.434, 25.051], [1.329, 6.684, 23.949], [9.167, 8.432, 25.053], [7.677, -0.273, 17.963], [9.06, -0.344, 21.525], [7.364, 6.596, 15.188], [1.072, 3.19, 21.755], [5.21, 6.687, 25.429], [7.572, 6.752, 20.007], [8.022, -0.316, 25.479], [4.907, 4.944, 21.31], [2.442, 1.434, 23.667], [10.182, 4.934, 21.352], [3.499, 4.882, 19.823], [0.03, 9.801, 17.461], [-0.037, 6.687, 25.424], [8.022, 3.184, 25.478], [3.914, 8.432, 25.054], [6.579, 6.684, 23.955], [6.331, 4.909, 19.745], [10.415, 4.94, 23.466], [2.333, -0.259, 20.161], [7.69, 1.434, 23.667], [6.453, 8.518, 19.955], [5.529, 7.897, 13.578], [7.556, 3.148, 20.182], [1.33, 3.184, 23.95], [5.003, 8.42, 21.36], [8.021, 6.683, 25.48], [5.21, -0.314, 25.428], [7.691, 4.935, 23.666], [3.794, 3.195, 21.622], [4.91, 1.434, 21.352], [7.693, 8.433, 23.667], [5.211, 3.186, 25.43], [3.914, 4.933, 25.056], [2.336, 2.89, 14.984], [1.039, 1.42, 19.827], [3.915, 1.433, 25.056], [7.604, -0.233, 20.135], [6.308, 6.648, 21.752], [10.415, 8.438, 23.467], [5.164, 4.939, 23.472], [3.781, 6.73, 21.52], [-0.038, 3.185, 25.422], [2.769, 3.185, 25.478], [7.747, 6.679, 17.996], [8.884, 4.788, 19.69], [10.186, 1.455, 21.334], [6.286, 3.222, 21.793], [6.579, -0.317, 23.956], [6.328, -0.274, 21.82], [9.018, 3.207, 21.647], [8.832, 1.53, 19.782], [2.77, -0.316, 25.478], [2.302, 6.593, 20.106], [10.415, 1.439, 23.465], [2.443, 8.434, 23.663], [1.049, -0.278, 21.812], [9.166, 4.934, 25.052], [6.578, 3.184, 23.955], [5.163, 1.439, 23.472], [2.369, 3.159, 20.106], [10.342, 7.612, 15.184], [2.769, 6.684, 25.477], [10.231, 8.44, 21.301], [2.442, 4.934, 23.665], [6.791, 3.467, 13.21], [1.87, 3.256, 17.868], [1.628, 0.463, 16.686], [9.35, 5.788, 14.512], [1.207, 8.405, 19.977], [0.994, 4.958, 19.82], [2.563, 9.991, 18.132], [2.354, 9.301, 15.588], [3.713, 8.424, 19.615], [6.253, 8.535, 11.809], [8.254, 9.999, 15.476], [1.15, 1.604, 10.891], [3.53, 1.462, 19.85], [4.51, 3.934, 17.327], [4.314, 1.167, 14.504], [2.772, 4.438, 16.602], [8.991, 8.623, 17.207], [3.78, 0.985, 16.377], [3.83, 8.139, 17.569], [1.287, 8.615, 13.913], [6.316, 1.435, 19.88], [6.086, 0.181, 15.067], [9.748, 3.707, 17.858], [7.673, 1.267, 16.585], [0.78, 4.844, 14.111], [4.887, 6.352, 15.66], [6.226, 5.379, 17.278], [2.422, 6.722, 17.857], [8.175, 9.14, 13.029], [4.521, 7.795, 10.862], [8.075, 3.896, 14.649], [5.795, 5.247, 13.383], [9.85, 0.116, 11.914], [5.147, 6.724, 18.322], [8.36, 1.199, 13.726], [7.69, 3.269, 17.94]]}, "run_times": ["melt and quench of 2 cells with the learned potential PET-MAD, 64 runs (180 atoms): 2,282 to 5,614 s each on 4 vCPUs (AMD EPYC, Intel Xeon).", "r²SCAN relaxation, 125 runs (180 atoms): 620 to 2,383 s each on 16 vCPUs (AMD EPYC, Intel Xeon).", "HSE06 single point, 4 runs (180 atoms): 995 to 1,113 s each on 16 vCPUs (AMD EPYC)."]}